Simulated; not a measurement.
{"formula": "CrPS4", "space_group": "P-1", "property": "Bader charges", "method": {"name": "r²SCAN+rVV10, with Bader's analysis of the density", "program": "our DFT code", "known_error": "In our tests on over 100 crystals, our DFT code's and VASP's mean charges of an element differed by 0.01 e in the median, and by about 0.3 e at most, in perchlorates, where our DFT code's match a calculation with all the electrons."}, "notes": ["A Bader charge is not an oxidation state: in a salt it's usually smaller, and in an alloy it also counts how the atoms share the space.", "Our own script averages the atoms' charges, and gives any maximum of the density on a bond between two like atoms of a non-metal or metalloid to those atoms.", "The remaining notes are on the crystal's structure and ground state.", "Without a U, the gap in r²SCAN+rVV10 of a compound with moments on an open d shell can be several times too narrow.", "r²SCAN+rVV10 can choose the wrong magnetic order, or give one to a crystal that really has none."], "values": {"mean_charges_e": {"Cr": 1.4, "P": 1.66, "S": -0.76}, "mean_basin_volumes_Å3": {"Cr": 10.3, "P": 9.9, "S": 27.5}}, "structure": {"cell": {"a": 5.846, "b": 6.639, "c": 6.848, "alpha": 85.11, "beta": 80.77, "gamma": 89.89}, "sites": [["Cr", "2i", 0.2273, 0.3811, 0.1218], ["P", "2i", 0.2915, 0.7191, 0.7781], ["S", "2i", 0.0601, 0.7358, 0.5916], ["S", "2i", 0.0755, 0.7237, 0.0529], ["S", "2i", 0.4375, 0.0917, 0.247], ["S", "2i", 0.4524, 0.4377, 0.7838]], "relaxed_in": "r²SCAN+rVV10", "starting_structure": "a calculated one from the Alexandria database"}, "ground_state": {"method": "r²SCAN+rVV10", "program": "our DFT code", "energy_above_hull_meV_per_atom": 48, "magnetic_order": "antiferromagnetic"}, "notes_on_the_results": {"notes": ["The remaining notes are on the crystal's structure and ground state.", "The crystal lies 48 meV per atom above another structure of this formula, in space group C2/m."]}, "run_times": {"this_property": ["Our DFT code, r²SCAN+rVV10 single point with Bader charges (24 atoms, 80 k-points, spin-polarised): 47 s on 16 vCPUs (AMD EPYC)."]}}